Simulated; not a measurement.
{"reaction": "InH2 → InH + H", "what": "Loss of H from indium dihydride as a radical, in the gas", "about": "Each species is calculated as one uncharged molecule in vacuum, in its lowest form found, whatever its form in a real solid, liquid or vapour. Molecules are chosen to fill series, and some have never been made.", "series": ["Loss of H from MH2 as a radical, in the gas", "Loss of X from InX2 as a radical, in the gas", "Loss of H from InHₙ as a radical, in the gas"], "method": {"program": "The DFT code, in Gaussian basis sets, with all electrons and scalar relativity (X2C).", "structures": "Shapes, conformers and spins were searched with the learned potential OrbMol-v2. The lowest few of each spin were then relaxed in PBE0-D3(BJ), which also gave the harmonic vibrations. That used x2c-TZVPPall on C and H, and the energies' basis on other atoms.", "energies": "Single points on those structures, each with a search for lower electronic states, in x2c-TZVPPall (quadruple zeta from K on) with added diffuse functions, and with no counterpoise correction. Open shells are unrestricted, and so is a singlet where that lowers it. Each species has the spin that is lowest in ωB97M-V, which is the main method. ωB97M(2) is a double hybrid.", "CCSD(T)": "On restricted Hartree–Fock orbitals, in x2c-TZVPPall, plus MP2's change on going to x2c-QZVPPall with added diffuse functions. Hf to Hg instead have cc-pwCVTZ-PP and cc-pwCVQZ-PP, with core potentials. The valence is correlated, with any shells just under it, and the rest is frozen. It isn't extrapolated to a complete basis.", "thermal_terms": "An ideal gas at 1 bar, of rigid rotors with PBE0-D3(BJ)'s unscaled harmonic vibrations. The entropy of modes under about 100 cm⁻¹ is damped by Grimme's formula. Only one conformer counts, so entropies and free energies of floppy molecules are rough. All the methods share these terms, and the spin–orbit shift.", "charges_and_bond_orders": "Intrinsic charges and spin populations come from the DFT code's own form of intrinsic atomic orbitals, and bond orders are Wiberg–Mayer indices in similar orbitals.", "spin_orbit_coupling": "Its shift is that of self-consistent two-component PBE0, in a triple-zeta basis with spin–orbit core potentials on heavy atoms. A light degenerate radical has its first-order lowering instead, and a free F, Cl or Br atom has its hydride's shift plus that lowering (an atom's from the DFT code's built-in PBE atom)."}, "check_against_measurements": "This reaction counts as unchecked, as the check had too few cases like it. On 36 measured main-group bond enthalpies (nearly all to H, halogens or alkyls, and none of them to Ga or In), ωB97M-V is off by a mean of 10 kJ/mol (3.1%), and passes the marks that were set beforehand.", "check_of_the_search": "Of 139 random reactions that were searched again, with 2.5 times the effort and other random starts, 0 of 263 species and 2 of 32 saddles came out over 4 kJ/mol lower. The largest fall in a barrier was 41 kJ/mol (13%). The reaction enthalpies moved by a mean of 0.1 kJ/mol (0.04%). That leaves out 1 whose repeat hadn't ended.", "products_less_reactants": {"enthalpy_at_298_K_kJ_per_mol": {"ωB97M-V": 147.4, "PBE0-D3(BJ)": 144.1, "r²SCAN-D4": 158.0, "ωB97M(2)": 143.4, "CCSD(T)": 133.7}, "agreement": "The 5 values agree on its sign. They span 24 kJ/mol, or 16% of ωB97M-V's.", "its_parts_kJ_per_mol": {"ωB97M-V electronic energy": 157.2, "spin–orbit shift": 0.3, "PBE0-D3(BJ) zero-point energy": -14.7, "heating to 298 K": 4.5}, "PBE0-D3(BJ)_entropy_at_298_K_J_per_mol_K": 88, "ωB97M-V_Gibbs_energy_at_1_bar_kJ_per_mol": {"298 K": 121, "500 K": 103, "700 K": 84}, "D3(BJ)_dispersion's_part_of_PBE0's_value_kJ_per_mol": 0.9}, "the_broken_bond_in_PBE0-D3(BJ)": {"ligand": "H", "distances_Å": {"In–H": 1.758}, "bond_order": 0.94, "relaxed_force_constant_N_per_m": 160, "ligand's_intrinsic_charge_e": -0.17, "ligand's_Bader_charge_e": -0.36, "electronic_energy_to_part_the_unrelaxed_fragments_kJ_per_mol": 157, "their_relaxation_afterwards_kJ_per_mol": {"the rest": -4, "the ligand": 0}}, "ceilings_on_the_rate": {"method": "A rough ceiling, as no path was searched: the equilibrium constant, times the rate at which the two products would rejoin if every collision of hard spheres 5 Å across did so, and at most kT/h. A barrier to rejoining, a change of spin or the need to line up makes the real rate lower, perhaps by powers of ten. It's the forward rate alone, in the high-pressure limit, so a small molecule at a reactor's pressure can be far slower, and a surface far faster. The rates aren't checked against measurements, and an error of 10 kJ/mol changes one 8-fold at 300 °C. The methods share their entropies, whose error can be tenfold too, and isn't in the spread.", "200 °C": {"log10_of_the_rate_per_s": {"ωB97M-V": -1.0, "PBE0-D3(BJ)": -0.7, "r²SCAN-D4": -2.2, "ωB97M(2)": -0.6, "CCSD(T)": 0.5}, "spread_across_methods_in_powers_of_ten": 2.7, "in_ωB97M-V": {"set_by": "the products' parting", "ΔH_kJ_per_mol": 149, "log10_of_the_prefactor_of_exp(−ΔH/RT)_per_s": 15.4}}, "300 °C": {"log10_of_the_rate_per_s": {"ωB97M-V": 1.8, "PBE0-D3(BJ)": 2.1, "r²SCAN-D4": 0.8, "ωB97M(2)": 2.2, "CCSD(T)": 3.0}, "spread_across_methods_in_powers_of_ten": 2.2, "in_ωB97M-V": {"set_by": "the products' parting", "ΔH_kJ_per_mol": 150, "log10_of_the_prefactor_of_exp(−ΔH/RT)_per_s": 15.5}}, "400 °C": {"log10_of_the_rate_per_s": {"ωB97M-V": 3.8, "PBE0-D3(BJ)": 4.1, "r²SCAN-D4": 3.0, "ωB97M(2)": 4.1, "CCSD(T)": 4.9}, "spread_across_methods_in_powers_of_ten": 1.9, "in_ωB97M-V": {"set_by": "the products' parting", "ΔH_kJ_per_mol": 151, "log10_of_the_prefactor_of_exp(−ΔH/RT)_per_s": 15.5}}}, "species": [{"species": "InH2", "name": "indium dihydride", "formula": "H2In", "spin": "doublet", "⟨S²⟩_in_ωB97M-V": 0.753, "starts_relaxed": {"by the learned potential": 8, "by DFT, until clearly higher": 3}, "in_PBE0-D3(BJ)": {"bonds_to_the_centre": [{"ligand": "H", "count": 2, "distances_Å": {"In–H": 1.758}, "bond_order": 0.94, "relaxed_force_constant_N_per_m": 160, "ligand's_intrinsic_charge_e": -0.17}], "angles_degrees": {"H–In–H": [121]}, "centre's_charge_e": {"intrinsic": 0.35, "Bader": 0.72}, "centre's_intrinsic_spin_population": 0.8, "dipole_moment_D": 0.42, "highest_filled_level_eV": -5.42, "orbital_gap_eV": 2.86, "zero_point_energy_kJ_per_mol": 23.4, "entropy_at_298_K_J_per_mol_K": 234, "strongest_harmonic_infrared_bands_[cm⁻¹,km/mol]": [[605, 144], [1625, 130], [1686, 473]], "atoms_Å": "In 0.000 0.000 0.000; H 0.752 0.451 -1.524; H 0.871 -0.969 1.181"}}, {"species": "InH", "name": "indium monohydride", "formula": "HIn", "spin": "singlet", "spins_tried": ["singlet", "triplet"], "starts_relaxed": {"by the learned potential": 14, "by DFT, until clearly higher": 2}, "in_PBE0-D3(BJ)": {"bonds_to_the_centre": [{"ligand": "H", "count": 1, "distances_Å": {"In–H": 1.851}, "bond_order": 0.94, "relaxed_force_constant_N_per_m": 124, "ligand's_intrinsic_charge_e": -0.24}], "centre's_charge_e": {"intrinsic": 0.24, "Bader": 0.5}, "dipole_moment_D": 0.8, "highest_filled_level_eV": -5.7, "orbital_gap_eV": 3.95, "zero_point_energy_kJ_per_mol": 8.7, "entropy_at_298_K_J_per_mol_K": 208, "strongest_harmonic_infrared_bands_[cm⁻¹,km/mol]": [[1454, 933]], "atoms_Å": "In 0.000 0.000 0.000; H -0.971 0.899 1.295"}}, {"species": "H", "name": "hydrogen atom", "formula": "H", "smiles": "[H]", "spin": "doublet", "⟨S²⟩_in_ωB97M-V": 0.75}], "run_times": ["search over shapes, conformers and spins, with the learned potential OrbMol-v2, 2 runs (2 to 3 atoms): 8 to 9 s each on 4 vCPUs (AMD EPYC).", "PBE0-D3(BJ) relaxations and vibrations, in the DFT code, 3 runs (1 to 3 atoms): 4 to 54 s each on 4 vCPUs (AMD EPYC, Intel Xeon).", "single points in four functionals, with PBE0's charges and bond orders, in the DFT code, 3 runs (1 to 3 atoms): 7 to 29 s each on 4 vCPUs (AMD EPYC, Intel Xeon).", "PBE0 single points without and with spin–orbit coupling, in the DFT code, 3 runs (1 to 3 atoms): 3 to 9 s each on 4 vCPUs (AMD EPYC).", "CCSD(T) in a triple-zeta basis, and MP2 in a quadruple-zeta one, in the DFT code, 3 runs (1 to 3 atoms): 2 to 17 s each on 4 vCPUs (AMD EPYC).", "PBE0-D3(BJ) single points of the two unrelaxed fragments, in the DFT code (2 atoms): 9 s on 4 vCPUs (AMD EPYC)."]}